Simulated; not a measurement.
{"fragment": "H2", "formula": "H2", "face": "θ-CuAl₂(001)", "about": "Part of a network of reactions for the thermal atomic layer deposition of CuAl2 on itself. The slab was cut from the crystal at rev-vdW-DF2's lattice (a = 6.044, c = 4.870 Å), and is 7.1 Å thick, with its lowest 55% of atoms held and Al outermost. In rev-vdW-DF2 it had the lowest surface energy of 29 endings of 9 low-index faces that aren't polar, each in its smallest cell, at chemical potentials midway between those of the film's equilibria with its two neighbouring solids. In rev-vdW-DF2's tests of this slab with Cl, CO and an adatom, a finer k-mesh than the energies' moved an energy of adsorption by up to 0.07 eV (5.8%), a wider cell (where the site was the same) by 0.02 eV (1.8%), and more held layers by 0.10 eV (8.0%), where the percentages are of those energies' mean size. The film is taken to be this form of the crystal, though it may grow in another, or be amorphous.", "method": "Plane-wave PAW DFT. rev-vdW-DF2 made the structures and vibrations, from starts that learned potentials proposed, and r²SCAN+rVV10, optB88-vdW and RPBE are single points on those structures. optB88-vdW is close kin to rev-vdW-DF2, so their agreement shows little, and RPBE has no dispersion, so it binds large fragments too weakly. A star marks what is adsorbed. Each fragment is alone in its cell on a clean face, where a film that grows is crowded and rough. Energies are electronic, with no zero-point energy unless they say so. The slab is Al64Cu24, with its lowest 48 atoms held, in a cell of 1.46 nm² by 25 Å, with a dipole correction. Its k-mesh is 3×3 for structures and 3×3 for energies, which are extrapolated from a Gaussian smearing of 0.2 eV. Each energy had a search for lower electronic states. rev-vdW-DF2's also tested for a magnet, and the other methods have spin only where it found one. Free molecules and solids were relaxed in rev-vdW-DF2 too, in cells and meshes of their own, and each method has one cutoff for them and the slab. Atoms count as bonded within 1.22 times the sum of their covalent radii plus 0.1 Å, and hollows of different stacking aren't told apart. Wavenumbers are with the slab held still, so by the reduced mass the stretch of a bond to one of its atoms is too low, by up to about half where that atom is much the lighter.", "search": "The learned potential PET-MAD relaxed 40 starts, which were made by bringing the free molecule down onto the face, so a form that lies behind a barrier isn't among them. It then tried 16 changes to the lowest. Another learned potential relaxed 48 more starts. DFT relaxed 5 of the proposed structures.", "known_errors": ["Against 9 binding energies of H, O and small molecules on Ru, Rh and Ir, derived from measurements, the mean absolute error was 0.33 eV (29% of the mean size) in rev-vdW-DF2, 0.49 (43%) in r²SCAN+rVV10, 0.33 (29%) in optB88-vdW and 0.29 (25%) in RPBE. In rev-vdW-DF2, all of them were too strong. RPBE's error is mostly that of NH₃ and two alkanes, which it binds too weakly or not at all. In rev-vdW-DF2, 7 differences between them of over 0.2 eV (0.61 on average) were 25% off, and 100% had the right sign. So rev-vdW-DF2 missed our pass mark (0.2 eV and 25%, with differences under 50% off and 85% right in sign). Trends between faces are barely tested. No measured case had a halogen, a precursor or a large ligand, or was on Mo or a compound.", "A random 75 early fragments were searched again, about three times as hard and from another seed. In rev-vdW-DF2 that found a state over 0.1 eV lower (3% of a mean formation energy) in 6 of them, by at most 0.8 eV. The larger ones among them had had about 50 to 65 starts on PET-MAD, where later ones have 112."], "adsorption_energy_eV": {"reaction": "H2(g) → H2*", "rev-vdW-DF2": -0.05, "r²SCAN+rVV10": -0.05, "optB88-vdW": -0.06, "RPBE": 0.01, "range": "0.07 eV, of values near zero (0.01 eV without RPBE)", "signs": "too near zero to tell"}, "desorption": {"about": "Whole, by detailed balance with an ideal gas, assuming that every collision sticks with no barrier, on 15 sites a nm². It may react sooner. The adsorbate's atoms vibrate harmonically on a rigid slab, with imaginary modes and those under 50 cm⁻¹ raised to that, which understates the entropy of what is loosely bound.", "°C": [200, 300, 400], "rev-vdW-DF2_zero_point_change_on_adsorbing_eV": 0.03, "free_energy_of_adsorption_at_10_Pa_eV": {"rev-vdW-DF2": [0.62, 0.74, 0.87], "optB88-vdW": [0.61, 0.73, 0.86]}, "log10_rate_constant_per_s": {"rev-vdW-DF2": [11.3, 11.2, 11.2], "optB88-vdW": [11.2, 11.2, 11.1], "range": [0.1, 0.0, 0.1]}, "unbound_at_this_structure_or_too_weakly_bound_for_a_rate_in": ["r²SCAN+rVV10", "RPBE"]}, "in_rev-vdW-DF2": {"bonded": "no bond to the slab", "bonds_to_the_slab_Å": "none, and the nearest contact is 3.68 Å", "own_bonds_Å": {"H1–H2": 0.75}, "bader_charge_e": -0.02, "bader_charges_e": {"H1": -0.02, "H2": -0.0}, "work_function_eV": {"clean": 4.06, "with_it": 4.04}, "largest_move_of_a_slab_atom_Å": 0.01, "wavenumbers_cm-1": "40 72 98 119 122 4263", "structure_Å": "H1 0.00 0.00 2.91; H2 0.03 -0.04 3.66"}, "run_times": ["a search for a fragment's poses with the learned potential PET-MAD (90 atoms): 139 s on 16 vCPUs (AMD EPYC).", "relaxations with a learned potential, and not DFT (90 atoms): 4 s on one shared H100.", "rev-vdW-DF2 relaxation of a slab, 6 runs (88 to 90 atoms): 45 to 481 s each on 16 vCPUs (AMD EPYC).", "rev-vdW-DF2 single point on a slab, with a search for lower electronic states, 3 runs (88 to 90 atoms): 29 to 293 s each on 16 vCPUs (AMD EPYC).", "r²SCAN+rVV10 single point on a slab, with a search for lower electronic states, 2 runs (88 to 90 atoms): 112 to 175 s each on 16 vCPUs (AMD EPYC).", "optB88-vdW single point on a slab, with a search for lower electronic states, 2 runs (88 to 90 atoms): 32 to 62 s each on 16 vCPUs (AMD EPYC).", "RPBE single point on a slab, with a search for lower electronic states, 2 runs (88 to 90 atoms): 34 to 43 s each on 16 vCPUs (AMD EPYC).", "rev-vdW-DF2 force constants of an adsorbate by finite differences in the DFT code (90 atoms): 302 s on 16 vCPUs (AMD EPYC)."]}